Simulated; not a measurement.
{"series": "ZrO2 with n Ti on cation sites, in a cell of 32 formula units, as a (001) film at 0% strain", "what_changes": "the number n", "about": "These values are gathered from the members' own records, and the series may have further members that aren't given here. A pair of members is compared in the methods that have both. The methods disagree on it if two put it in opposite orders, each by more than any stated margin, and it's otherwise too close to tell if one is within that margin. Signs are counted likewise. A percentage is null where the mean size is within the margin. Agreement between methods doesn't show that they're right.", "quantities": [{"quantity": "the monoclinic (P2₁/c) phase's energy over that of the polar phase in the film's named orientation, in meV per formula unit", "methods_and_checks": ["DFT, from structures that the learned potential PET-MAD proposed. Each semilocal functional has its own relaxations, and any other method is a single point on those of r²SCAN+rVV10. A film is a bulk cell, strained from its own composition's stress-free polar phase. This phase takes its lowest orientation on that plane in r²SCAN+rVV10, while the polar one that it's set against isn't turned. The other methods mostly keep that orientation, which needn't be their lowest. The nearest checks against measurements follow, for r²SCAN+rVV10. The tetragonal phase's energy over the monoclinic's at 0 K, against the heats of that change in hot HfO2 and ZrO2: 28% too high on 2 values (mark 30%); the change is 98% off. This missed our marks. Whether the dopants with which one lab found a high remanent polarisation (Y, La, Sr, Ba, Nd, Sm and Er) favour polar over monoclinic HfO2, at 6.25%, more than those with a low one (Al, Ga, In, Mg, Co and Ni): 42 of 42 pairs go the right way. This met our marks. The order within either group wasn't tested. Which way HfO2's phases move with more Y, Sr, Ba, Mg or Ce, against experiment: 5 of 6 go the right way. This met our marks. The wrong one is Mg's."], "members": [{"member": "n = 0 (Zr32O64)", "r²SCAN+rVV10": -30.3, "r²SCAN": -43.7, "PBEsol": -47.5, "LDA": -35.6, "HSE06": -52.7, "RPA@r²SCAN": -34.1}, {"member": "n = 2 (Zr30Ti2O64)", "r²SCAN+rVV10": -31.9, "r²SCAN": -42.8, "PBEsol": -49.7, "LDA": -38.8, "HSE06": -52.4}, {"member": "n = 4 (Zr28Ti4O64)", "r²SCAN+rVV10": -31.9, "r²SCAN": -38.0, "PBEsol": -50.8, "LDA": -41.6, "HSE06": -49.1}], "agreement": {"margin": 2.0, "all methods": {"on_each_member's_sign": {"agree": 3, "disagree": 0}, "on_each_pair's_order": {"agree": 0, "disagree": 2, "too_close_to_tell": 1}}, "r²SCAN against r²SCAN+rVV10": {"on_each_member's_sign": {"agree": 3, "disagree": 0}, "on_each_pair's_order": {"agree": 0, "disagree": 0, "too_close_to_tell": 3}, "mean_difference": -10.1, "mean_absolute_difference_as_percent_of_the_mean_size": 32.3, "mean_absolute_difference_in_changes_between_members_as_percent_of_their_mean_size": null}, "PBEsol against r²SCAN+rVV10": {"on_each_member's_sign": {"agree": 3, "disagree": 0}, "on_each_pair's_order": {"agree": 0, "disagree": 0, "too_close_to_tell": 3}, "mean_difference": -18.0, "mean_absolute_difference_as_percent_of_the_mean_size": 57.3, "mean_absolute_difference_in_changes_between_members_as_percent_of_their_mean_size": null}, "LDA against r²SCAN+rVV10": {"on_each_member's_sign": {"agree": 3, "disagree": 0}, "on_each_pair's_order": {"agree": 0, "disagree": 0, "too_close_to_tell": 3}, "mean_difference": -7.3, "mean_absolute_difference_as_percent_of_the_mean_size": 23.3, "mean_absolute_difference_in_changes_between_members_as_percent_of_their_mean_size": null}, "HSE06 against r²SCAN+rVV10": {"on_each_member's_sign": {"agree": 3, "disagree": 0}, "on_each_pair's_order": {"agree": 0, "disagree": 0, "too_close_to_tell": 3}, "mean_difference": -20.0, "mean_absolute_difference_as_percent_of_the_mean_size": 63.9, "mean_absolute_difference_in_changes_between_members_as_percent_of_their_mean_size": null}}}, {"quantity": "the tetragonal (P4₂/nmc) phase's energy over that of the polar phase in the film's named orientation, in meV per formula unit", "methods_and_checks": ["DFT, from structures that the learned potential PET-MAD proposed. Each semilocal functional has its own relaxations, and any other method is a single point on those of r²SCAN+rVV10. A film is a bulk cell, strained from its own composition's stress-free polar phase. This phase takes its lowest orientation on that plane in r²SCAN+rVV10, while the polar one that it's set against isn't turned. The other methods mostly keep that orientation, which needn't be their lowest. The nearest checks against measurements follow, for r²SCAN+rVV10. The tetragonal phase's energy over the monoclinic's at 0 K, against the heats of that change in hot HfO2 and ZrO2: 28% too high on 2 values (mark 30%); the change is 98% off. This missed our marks. Whether the dopants with which one lab found a high remanent polarisation (Y, La, Sr, Ba, Nd, Sm and Er) favour polar over monoclinic HfO2, at 6.25%, more than those with a low one (Al, Ga, In, Mg, Co and Ni): 42 of 42 pairs go the right way. This met our marks. The order within either group wasn't tested. Which way HfO2's phases move with more Y, Sr, Ba, Mg or Ce, against experiment: 5 of 6 go the right way. This met our marks. The wrong one is Mg's."], "members": [{"member": "n = 0 (Zr32O64)", "r²SCAN+rVV10": 32.5, "r²SCAN": 34.5, "PBEsol": 32.9, "LDA": 22.7, "HSE06": 37.0, "RPA@r²SCAN": 35.2}, {"member": "n = 2 (Zr30Ti2O64)", "r²SCAN+rVV10": 20.4, "r²SCAN": 20.7, "PBEsol": 21.8, "LDA": 16.3, "HSE06": 19.6}, {"member": "n = 4 (Zr28Ti4O64)", "note": "Its own record lists a doubt. Of the Hf and Zr that could have eight bonds in the tetragonal cell, fewer keep them in r²SCAN (54%) and PBEsol (54%) than in r²SCAN+rVV10 (82%). So that cell has distorted there, and part of the difference between the functionals is one of structure.", "r²SCAN+rVV10": 8.0, "PBEsol": 10.1, "LDA": 10.3, "HSE06": 3.0}]}, {"quantity": "the best-oriented polar phase's energy over that of the polar phase in the film's named orientation, in meV per formula unit", "methods_and_checks": ["DFT, from structures that the learned potential PET-MAD proposed. Each semilocal functional has its own relaxations, and any other method is a single point on those of r²SCAN+rVV10. A film is a bulk cell, strained from its own composition's stress-free polar phase. This phase takes its lowest orientation on that plane in r²SCAN+rVV10, while the polar one that it's set against isn't turned. The other methods mostly keep that orientation, which needn't be their lowest. The nearest checks against measurements follow, for r²SCAN+rVV10. The tetragonal phase's energy over the monoclinic's at 0 K, against the heats of that change in hot HfO2 and ZrO2: 28% too high on 2 values (mark 30%); the change is 98% off. This missed our marks. Whether the dopants with which one lab found a high remanent polarisation (Y, La, Sr, Ba, Nd, Sm and Er) favour polar over monoclinic HfO2, at 6.25%, more than those with a low one (Al, Ga, In, Mg, Co and Ni): 42 of 42 pairs go the right way. This met our marks. The order within either group wasn't tested. Which way HfO2's phases move with more Y, Sr, Ba, Mg or Ce, against experiment: 5 of 6 go the right way. This met our marks. The wrong one is Mg's."], "members": [{"member": "n = 0 (Zr32O64)", "r²SCAN+rVV10": 0.0, "r²SCAN": 0.0, "PBEsol": 0.0, "LDA": 0.0, "HSE06": 0.0, "RPA@r²SCAN": 0.0}, {"member": "n = 2 (Zr30Ti2O64)", "r²SCAN+rVV10": 0.0, "r²SCAN": 0.0, "PBEsol": 0.0, "LDA": 0.0, "HSE06": 0.0}, {"member": "n = 4 (Zr28Ti4O64)", "r²SCAN+rVV10": 0.0, "r²SCAN": 0.0, "PBEsol": 0.0, "LDA": 0.0, "HSE06": 0.0}], "agreement": {"margin": 2.0, "all methods": {"on_each_member's_sign": {"agree": 0, "disagree": 0, "too_close_to_tell": 3}, "on_each_pair's_order": {"agree": 0, "disagree": 0, "too_close_to_tell": 3}}, "r²SCAN against r²SCAN+rVV10": {"on_each_member's_sign": {"agree": 0, "disagree": 0, "too_close_to_tell": 3}, "on_each_pair's_order": {"agree": 0, "disagree": 0, "too_close_to_tell": 3}, "mean_difference": 0.0, "mean_absolute_difference_as_percent_of_the_mean_size": null, "mean_absolute_difference_in_changes_between_members_as_percent_of_their_mean_size": null}, "PBEsol against r²SCAN+rVV10": {"on_each_member's_sign": {"agree": 0, "disagree": 0, "too_close_to_tell": 3}, "on_each_pair's_order": {"agree": 0, "disagree": 0, "too_close_to_tell": 3}, "mean_difference": 0.0, "mean_absolute_difference_as_percent_of_the_mean_size": null, "mean_absolute_difference_in_changes_between_members_as_percent_of_their_mean_size": null}, "LDA against r²SCAN+rVV10": {"on_each_member's_sign": {"agree": 0, "disagree": 0, "too_close_to_tell": 3}, "on_each_pair's_order": {"agree": 0, "disagree": 0, "too_close_to_tell": 3}, "mean_difference": 0.0, "mean_absolute_difference_as_percent_of_the_mean_size": null, "mean_absolute_difference_in_changes_between_members_as_percent_of_their_mean_size": null}, "HSE06 against r²SCAN+rVV10": {"on_each_member's_sign": {"agree": 0, "disagree": 0, "too_close_to_tell": 3}, "on_each_pair's_order": {"agree": 0, "disagree": 0, "too_close_to_tell": 3}, "mean_difference": 0.0, "mean_absolute_difference_as_percent_of_the_mean_size": null, "mean_absolute_difference_in_changes_between_members_as_percent_of_their_mean_size": null}}}, {"quantity": "the polar phase's gap, in eV", "methods_and_checks": ["DFT, from structures that the learned potential PET-MAD proposed. Each semilocal functional has its own relaxations, and any other method is a single point on those of r²SCAN+rVV10. A film is a bulk cell, strained from its own composition's stress-free polar phase. The gap counts a defect's level. The nearest checks against measurements follow. The HSE06 gap, against a film of Hf0.5Zr0.5O2: 6% too high on 1 value (mark 10%). This met our marks."], "members": [{"member": "n = 0 (Zr32O64)", "r²SCAN+rVV10": 4.4, "r²SCAN": 4.4, "PBEsol": 3.87, "LDA": 3.9, "HSE06": 5.52, "G₀W₀@r²SCAN": 5.76}, {"member": "n = 2 (Zr30Ti2O64)", "r²SCAN+rVV10": 3.42, "r²SCAN": 3.43, "PBEsol": 3.03, "LDA": 3.04, "HSE06": 4.68}, {"member": "n = 4 (Zr28Ti4O64)", "r²SCAN+rVV10": 3.35, "r²SCAN": 3.38, "PBEsol": 2.95, "LDA": 2.96, "HSE06": 4.61}], "agreement": {"margin": 0.03, "all methods": {"on_each_member's_sign": {"agree": 3, "disagree": 0}, "on_each_pair's_order": {"agree": 3, "disagree": 0}}, "r²SCAN against r²SCAN+rVV10": {"on_each_member's_sign": {"agree": 3, "disagree": 0}, "on_each_pair's_order": {"agree": 3, "disagree": 0}, "mean_difference": 0.0133, "mean_absolute_difference_as_percent_of_the_mean_size": 0.4, "mean_absolute_difference_in_changes_between_members_as_percent_of_their_mean_size": 2.9}, "PBEsol against r²SCAN+rVV10": {"on_each_member's_sign": {"agree": 3, "disagree": 0}, "on_each_pair's_order": {"agree": 3, "disagree": 0}, "mean_difference": -0.44, "mean_absolute_difference_as_percent_of_the_mean_size": 11.8, "mean_absolute_difference_in_changes_between_members_as_percent_of_their_mean_size": 13.3}, "LDA against r²SCAN+rVV10": {"on_each_member's_sign": {"agree": 3, "disagree": 0}, "on_each_pair's_order": {"agree": 3, "disagree": 0}, "mean_difference": -0.423, "mean_absolute_difference_as_percent_of_the_mean_size": 11.4, "mean_absolute_difference_in_changes_between_members_as_percent_of_their_mean_size": 11.4}, "HSE06 against r²SCAN+rVV10": {"on_each_member's_sign": {"agree": 3, "disagree": 0}, "on_each_pair's_order": {"agree": 3, "disagree": 0}, "mean_difference": 1.21, "mean_absolute_difference_as_percent_of_the_mean_size": 32.6, "mean_absolute_difference_in_changes_between_members_as_percent_of_their_mean_size": 13.3}}}, {"quantity": "the barrier to uniform reversal by the tetragonal structure, in meV per formula unit", "methods_and_checks": ["DFT, from structures that the learned potential PET-MAD proposed. Each semilocal functional has its own relaxations, and any other method is a single point on those of r²SCAN+rVV10. A film is a bulk cell, strained from its own composition's stress-free polar phase. A barrier is its top over the starting state, so it leaves out the larger climb from any lower structure on the way. Barriers have no measured values. The nearest checks against measurements follow, for r²SCAN+rVV10. The steepest slope of a uniform reversal's energy against its polarisation, on the route where it's least, against the coercive fields along c of (111) HfO2 films with Ce, Y or Zr: 7.7 times as large on 5 values (mark 50%). This missed our marks. Films switch by nuclei and moving walls."], "members": [{"member": "n = 0 (Zr32O64)", "r²SCAN+rVV10": 44.1, "r²SCAN": 42.4, "PBEsol": 43.7, "LDA": 42.1, "HSE06": 42.5, "RPA@r²SCAN": 48.1}, {"member": "n = 2 (Zr30Ti2O64)", "r²SCAN+rVV10": 41.2, "r²SCAN": 39.0, "PBEsol": 41.5, "LDA": 41.0, "HSE06": 38.1}, {"member": "n = 4 (Zr28Ti4O64)", "note": "Its own record lists a doubt. In r²SCAN the band by the tetragonal structure settled on another way than in r²SCAN+rVV10, so its top (23.5 meV per formula unit) isn't counted as this route's barrier.", "r²SCAN+rVV10": 38.3, "PBEsol": 37.7, "LDA": 42.4, "HSE06": 34.1}], "agreement": {"margin": 2.0, "all methods": {"on_each_member's_sign": {"agree": 3, "disagree": 0}, "on_each_pair's_order": {"agree": 0, "disagree": 0, "too_close_to_tell": 3}}, "PBEsol against r²SCAN+rVV10": {"on_each_member's_sign": {"agree": 3, "disagree": 0}, "on_each_pair's_order": {"agree": 3, "disagree": 0}, "mean_difference": -0.233, "mean_absolute_difference_as_percent_of_the_mean_size": 1.1, "mean_absolute_difference_in_changes_between_members_as_percent_of_their_mean_size": 15.5}, "LDA against r²SCAN+rVV10": {"on_each_member's_sign": {"agree": 3, "disagree": 0}, "on_each_pair's_order": {"agree": 0, "disagree": 0, "too_close_to_tell": 3}, "mean_difference": 0.633, "mean_absolute_difference_as_percent_of_the_mean_size": 5.1, "mean_absolute_difference_in_changes_between_members_as_percent_of_their_mean_size": 105.2}, "HSE06 against r²SCAN+rVV10": {"on_each_member's_sign": {"agree": 3, "disagree": 0}, "on_each_pair's_order": {"agree": 3, "disagree": 0}, "mean_difference": -2.97, "mean_absolute_difference_as_percent_of_the_mean_size": 7.2, "mean_absolute_difference_in_changes_between_members_as_percent_of_their_mean_size": 44.8}, "r²SCAN against r²SCAN+rVV10": {"on_each_member's_sign": {"agree": 2, "disagree": 0}, "on_each_pair's_order": {"agree": 1, "disagree": 0}, "mean_difference": -1.95, "mean_absolute_difference_as_percent_of_the_mean_size": 4.6, "mean_absolute_difference_in_changes_between_members_as_percent_of_their_mean_size": 17.2}}}, {"quantity": "the barrier to uniform reversal across the cation planes, in meV per formula unit", "methods_and_checks": ["DFT, from structures that the learned potential PET-MAD proposed. Each semilocal functional has its own relaxations, and any other method is a single point on those of r²SCAN+rVV10. A film is a bulk cell, strained from its own composition's stress-free polar phase. A barrier is its top over the starting state, so it leaves out the larger climb from any lower structure on the way. Barriers have no measured values. The nearest checks against measurements follow, for r²SCAN+rVV10. The steepest slope of a uniform reversal's energy against its polarisation, on the route where it's least, against the coercive fields along c of (111) HfO2 films with Ce, Y or Zr: 7.7 times as large on 5 values (mark 50%). This missed our marks. Films switch by nuclei and moving walls."], "members": [{"member": "n = 0 (Zr32O64)", "r²SCAN+rVV10": 131.6, "r²SCAN": 145.5, "PBEsol": 137.2, "LDA": 133.0, "HSE06": 166.8, "RPA@r²SCAN": 146.4}, {"member": "n = 2 (Zr30Ti2O64)", "r²SCAN+rVV10": 120.7, "r²SCAN": 136.2, "PBEsol": 124.8, "LDA": 119.6, "HSE06": 155.6}, {"member": "n = 4 (Zr28Ti4O64)", "r²SCAN+rVV10": 107.1, "r²SCAN": 125.9, "PBEsol": 109.0, "LDA": 102.7, "HSE06": 142.5}], "agreement": {"margin": 2.0, "all methods": {"on_each_member's_sign": {"agree": 3, "disagree": 0}, "on_each_pair's_order": {"agree": 3, "disagree": 0}}, "r²SCAN against r²SCAN+rVV10": {"on_each_member's_sign": {"agree": 3, "disagree": 0}, "on_each_pair's_order": {"agree": 3, "disagree": 0}, "mean_difference": 16.1, "mean_absolute_difference_as_percent_of_the_mean_size": 13.4, "mean_absolute_difference_in_changes_between_members_as_percent_of_their_mean_size": 20.0}, "PBEsol against r²SCAN+rVV10": {"on_each_member's_sign": {"agree": 3, "disagree": 0}, "on_each_pair's_order": {"agree": 3, "disagree": 0}, "mean_difference": 3.87, "mean_absolute_difference_as_percent_of_the_mean_size": 3.2, "mean_absolute_difference_in_changes_between_members_as_percent_of_their_mean_size": 15.1}, "LDA against r²SCAN+rVV10": {"on_each_member's_sign": {"agree": 3, "disagree": 0}, "on_each_pair's_order": {"agree": 3, "disagree": 0}, "mean_difference": -1.37, "mean_absolute_difference_as_percent_of_the_mean_size": 1.9, "mean_absolute_difference_in_changes_between_members_as_percent_of_their_mean_size": 23.7}, "HSE06 against r²SCAN+rVV10": {"on_each_member's_sign": {"agree": 3, "disagree": 0}, "on_each_pair's_order": {"agree": 3, "disagree": 0}, "mean_difference": 35.2, "mean_absolute_difference_as_percent_of_the_mean_size": 29.4, "mean_absolute_difference_in_changes_between_members_as_percent_of_their_mean_size": 2.0}}}, {"quantity": "the barrier on the lowest free path found, in meV per formula unit", "methods_and_checks": ["DFT, from structures that the learned potential PET-MAD proposed. Each semilocal functional has its own relaxations, and any other method is a single point on those of r²SCAN+rVV10. A film is a bulk cell, strained from its own composition's stress-free polar phase. A barrier is its top over the starting state, so it leaves out the larger climb from any lower structure on the way. On a free path the rows of atoms needn't reverse in step, so its barrier depends on the cell's size. The main method is r²SCAN+rVV10. The other methods have only the saddle that is highest in the main one. Barriers have no measured values. The nearest checks against measurements follow, for r²SCAN+rVV10. The steepest slope of a uniform reversal's energy against its polarisation, on the route where it's least, against the coercive fields along c of (111) HfO2 films with Ce, Y or Zr: 7.7 times as large on 5 values (mark 50%). This missed our marks. Films switch by nuclei and moving walls."], "members": [{"member": "n = 0 (Zr32O64)", "r²SCAN+rVV10": 33.6, "r²SCAN": 34.6, "PBEsol": 30.7, "LDA": 32.9, "HSE06": 37.9}, {"member": "n = 2 (Zr30Ti2O64)", "r²SCAN+rVV10": 28.2, "r²SCAN": 25.4, "PBEsol": 29.4, "LDA": 30.5, "HSE06": 23.0}, {"member": "n = 4 (Zr28Ti4O64)", "note": "Its own record lists a doubt. On the free path HSE06 has only a point at the r²SCAN+rVV10 top, and is much lower there. Its own top may lie elsewhere on that path and be higher.", "r²SCAN+rVV10": 16.8, "r²SCAN": 12.0, "PBEsol": 19.4, "LDA": 22.5, "HSE06": 8.8}], "agreement": {"margin": 2.0, "all methods": {"on_each_member's_sign": {"agree": 3, "disagree": 0}, "on_each_pair's_order": {"agree": 2, "disagree": 0, "too_close_to_tell": 1}}, "r²SCAN against r²SCAN+rVV10": {"on_each_member's_sign": {"agree": 3, "disagree": 0}, "on_each_pair's_order": {"agree": 3, "disagree": 0}, "mean_difference": -2.2, "mean_absolute_difference_as_percent_of_the_mean_size": 10.9, "mean_absolute_difference_in_changes_between_members_as_percent_of_their_mean_size": 34.5}, "PBEsol against r²SCAN+rVV10": {"on_each_member's_sign": {"agree": 3, "disagree": 0}, "on_each_pair's_order": {"agree": 2, "disagree": 0, "too_close_to_tell": 1}, "mean_difference": 0.3, "mean_absolute_difference_as_percent_of_the_mean_size": 8.5, "mean_absolute_difference_in_changes_between_members_as_percent_of_their_mean_size": 32.7}, "LDA against r²SCAN+rVV10": {"on_each_member's_sign": {"agree": 3, "disagree": 0}, "on_each_pair's_order": {"agree": 3, "disagree": 0}, "mean_difference": 2.43, "mean_absolute_difference_as_percent_of_the_mean_size": 11.1, "mean_absolute_difference_in_changes_between_members_as_percent_of_their_mean_size": 38.1}, "HSE06 against r²SCAN+rVV10": {"on_each_member's_sign": {"agree": 3, "disagree": 0}, "on_each_pair's_order": {"agree": 3, "disagree": 0}, "mean_difference": -2.97, "mean_absolute_difference_as_percent_of_the_mean_size": 22.3, "mean_absolute_difference_in_changes_between_members_as_percent_of_their_mean_size": 73.2}}}, {"quantity": "the polarisation that reverses by the tetragonal structure, in μC/cm²", "methods_and_checks": ["DFT, from structures that the learned potential PET-MAD proposed. Each semilocal functional has its own relaxations, and any other method is a single point on those of r²SCAN+rVV10. A film is a bulk cell, strained from its own composition's stress-free polar phase. The nearest checks against measurements follow, for r²SCAN+rVV10. The polarisation by the tetragonal route, against spontaneous ones inferred from Y-doped HfO2 films: 12% off on 3 values (mark 20%). This met our marks. That polarisation, against √3 times the remanent one of (111) HfO2 films with Ce, Y or Zr: 2.1 times as large on 5 values (mark 20%); the changes are 46% off; 2 of 2 go the right way. This missed our marks. A remanent value counts only the part of a film that is polar and switches."], "members": [{"member": "n = 0 (Zr32O64)", "r²SCAN+rVV10": 53.7, "r²SCAN": 51.7, "PBEsol": 54.5, "LDA": 56.4}, {"member": "n = 2 (Zr30Ti2O64)", "r²SCAN+rVV10": 52.6, "r²SCAN": 49.0, "PBEsol": 53.7, "LDA": 56.8}, {"member": "n = 4 (Zr28Ti4O64)", "r²SCAN+rVV10": 51.3, "r²SCAN": 45.5, "PBEsol": 53.2, "LDA": 57.5}], "agreement": {"margin": 0.3, "all methods": {"on_each_member's_sign": {"agree": 3, "disagree": 0}, "on_each_pair's_order": {"agree": 0, "disagree": 3}}, "r²SCAN against r²SCAN+rVV10": {"on_each_member's_sign": {"agree": 3, "disagree": 0}, "on_each_pair's_order": {"agree": 3, "disagree": 0}, "mean_difference": -3.8, "mean_absolute_difference_as_percent_of_the_mean_size": 7.2, "mean_absolute_difference_in_changes_between_members_as_percent_of_their_mean_size": 158.3}, "PBEsol against r²SCAN+rVV10": {"on_each_member's_sign": {"agree": 3, "disagree": 0}, "on_each_pair's_order": {"agree": 3, "disagree": 0}, "mean_difference": 1.27, "mean_absolute_difference_as_percent_of_the_mean_size": 2.4, "mean_absolute_difference_in_changes_between_members_as_percent_of_their_mean_size": 45.8}, "LDA against r²SCAN+rVV10": {"on_each_member's_sign": {"agree": 3, "disagree": 0}, "on_each_pair's_order": {"agree": 0, "disagree": 3}, "mean_difference": 4.37, "mean_absolute_difference_as_percent_of_the_mean_size": 8.3, "mean_absolute_difference_in_changes_between_members_as_percent_of_their_mean_size": 145.8}}}, {"quantity": "the polarisation that reverses across the cation planes, in μC/cm²", "methods_and_checks": ["DFT, from structures that the learned potential PET-MAD proposed. Each semilocal functional has its own relaxations, and any other method is a single point on those of r²SCAN+rVV10. A film is a bulk cell, strained from its own composition's stress-free polar phase. The nearest checks against measurements follow, for r²SCAN+rVV10. The polarisation by the tetragonal route, against spontaneous ones inferred from Y-doped HfO2 films: 12% off on 3 values (mark 20%). This met our marks. That polarisation, against √3 times the remanent one of (111) HfO2 films with Ce, Y or Zr: 2.1 times as large on 5 values (mark 20%); the changes are 46% off; 2 of 2 go the right way. This missed our marks. A remanent value counts only the part of a film that is polar and switches."], "members": [{"member": "n = 0 (Zr32O64)", "r²SCAN+rVV10": 66.4, "r²SCAN": 67.8, "PBEsol": 66.2, "LDA": 66.1}, {"member": "n = 2 (Zr30Ti2O64)", "r²SCAN+rVV10": 68.5, "r²SCAN": 71.4, "PBEsol": 67.9, "LDA": 66.7}, {"member": "n = 4 (Zr28Ti4O64)", "r²SCAN+rVV10": 71.2, "r²SCAN": 76.9, "PBEsol": 69.8, "LDA": 67.3}], "agreement": {"margin": 0.3, "all methods": {"on_each_member's_sign": {"agree": 3, "disagree": 0}, "on_each_pair's_order": {"agree": 3, "disagree": 0}}, "r²SCAN against r²SCAN+rVV10": {"on_each_member's_sign": {"agree": 3, "disagree": 0}, "on_each_pair's_order": {"agree": 3, "disagree": 0}, "mean_difference": 3.33, "mean_absolute_difference_as_percent_of_the_mean_size": 4.9, "mean_absolute_difference_in_changes_between_members_as_percent_of_their_mean_size": 89.6}, "PBEsol against r²SCAN+rVV10": {"on_each_member's_sign": {"agree": 3, "disagree": 0}, "on_each_pair's_order": {"agree": 3, "disagree": 0}, "mean_difference": -0.733, "mean_absolute_difference_as_percent_of_the_mean_size": 1.1, "mean_absolute_difference_in_changes_between_members_as_percent_of_their_mean_size": 25.0}, "LDA against r²SCAN+rVV10": {"on_each_member's_sign": {"agree": 3, "disagree": 0}, "on_each_pair's_order": {"agree": 3, "disagree": 0}, "mean_difference": -2.0, "mean_absolute_difference_as_percent_of_the_mean_size": 2.9, "mean_absolute_difference_in_changes_between_members_as_percent_of_their_mean_size": 75.0}}}]}